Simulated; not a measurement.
{"material": "amorphous Ge₂₆Se₅₂S₂₂", "nominal_atomic_percent": {"Ge": 26.0, "S": 22.0, "Se": 52.0}, "how_its_cells_were_made": "A learned potential (a NEP) cooled 6 melts of about 100 atoms (starting temperature 1200 K) at 0.7 K/ps, under 0.3 GPa, and another, PET-MAD, annealed them. VASP, in r²SCAN+rVV10 without spin, then relaxed each glass's atoms and volume at 0 K. The melts were cooled under a load, which was chosen to bring six trial glasses near their measured densities. So fast a quench leaves more disorder than a real glass has, and the composition may really crystallise or unmix.", "cell": "Number 4 of 6. One cell's values scatter about the glass's.", "atoms_in_the_cell": {"Ge": 26, "S": 22, "Se": 52}, "structure": {"method": "A learned potential's quench, last relaxed in r²SCAN+rVV10 by our DFT code.", "cubic_cell_side_angstrom": 14.501, "positions_angstrom": {"Ge": [[4.63, 2.86, 12.13], [7.16, 4.25, 14.1], [12.41, 10.21, 8.21], [2.4, 12.21, 3.55], [2.05, 11.27, 0.21], [3.76, 5.07, 0.14], [12.6, 11.63, 14.36], [2.52, 0.51, 10.43], [0.98, 5.41, 2.32], [7.68, 4.11, 3.08], [11.69, 2.94, 9.75], [11.41, 0.32, 14.32], [11.11, 8.54, 5.11], [1.15, 5.98, 5.86], [5.67, 11.3, 0.07], [0.42, 7.69, 8.96], [13.41, 9.57, 11.58], [10.13, 2.79, 13.09], [2.7, 13.51, 7.41], [13.78, 7.96, 3.8], [5.44, 13.72, 5.13], [9.42, 1.52, 4.97], [4.71, 6.31, 6.97], [7.81, 7.14, 4.65], [7.41, 4.11, 6.47], [14.37, 1.9, 10.36]], "S": [[3.62, 2.89, 14.12], [3.41, 11.44, 6.88], [13.28, 1.69, 2.77], [2.28, 6.23, 13.39], [0.1, 4.09, 0.74], [11.14, 11.79, 1.45], [4.23, 11.68, 5.02], [0.2, 4.64, 4.3], [1.9, 4.85, 11.93], [7.94, 6.27, 2.6], [6.85, 3.02, 12.27], [14.26, 5.98, 7.64], [2.53, 7.49, 9.72], [12.65, 9.86, 4.16], [12.57, 0.9, 9.52], [12.69, 9.48, 13.69], [6.14, 3.87, 4.67], [7.75, 14.16, 9.96], [13.75, 7.45, 10.87], [2.42, 12.96, 9.54], [5.66, 9.48, 13.25], [12.24, 2.29, 13.58]], "Se": [[4.82, 10.13, 11.34], [8.93, 9.22, 4.37], [6.67, 10.54, 9.88], [7.63, 12.96, 5.48], [9.6, 3.04, 10.77], [12.07, 13.21, 12.68], [0.22, 9.83, 7.97], [12.06, 6.46, 4.48], [5.78, 6.15, 14.0], [3.1, 4.74, 6.29], [1.94, 9.51, 13.12], [9.45, 4.84, 14.15], [11.52, 0.81, 5.81], [8.56, 14.16, 3.7], [5.23, 14.42, 2.89], [2.88, 14.46, 2.97], [7.71, 12.49, 14.4], [3.85, 8.21, 8.13], [3.83, 12.75, 14.14], [9.9, 12.51, 7.86], [13.5, 4.03, 10.83], [0.21, 12.63, 0.69], [2.63, 10.22, 2.31], [9.61, 13.09, 10.21], [3.37, 5.38, 2.44], [14.48, 7.47, 1.59], [8.18, 1.95, 7.0], [0.92, 10.82, 11.47], [3.73, 4.59, 10.75], [12.15, 12.4, 7.31], [12.53, 2.9, 6.15], [1.4, 8.11, 4.95], [6.33, 12.63, 9.0], [0.78, 14.17, 6.17], [9.01, 5.86, 6.22], [4.48, 0.5, 6.88], [10.91, 8.56, 7.49], [8.41, 10.95, 1.61], [6.52, 2.91, 1.44], [0.46, 12.2, 4.91], [11.57, 10.47, 10.42], [6.06, 10.45, 2.24], [12.18, 14.28, 2.03], [4.74, 0.71, 11.16], [0.53, 2.07, 1.49], [5.56, 7.71, 5.22], [11.22, 4.03, 7.7], [9.1, 0.88, 14.02], [1.68, 1.99, 8.78], [9.87, 3.3, 3.51], [6.12, 4.9, 8.29], [0.92, 0.75, 12.14]]}}, "density": {"method": "The volume that VASP's r²SCAN+rVV10 gave after the learned potential's quench.", "known_error": "It was about 4% under the measured density in 32 chalcogenide glasses and films.", "g_per_cm3": 3.65}, "thermal_conductivity": {"method": "Calculated by the harmonic theory of Allen and Feldman, in r²SCAN+rVV10 without spin, by our plane-wave PAW DFT code. That relaxed the cell's atoms again at its volume, to 0.003 eV/Å, and found its force constants by perturbation theory, at 300 eV and Γ. They were interpolated to 4×4×4 wavevectors, with the long-ranged forces of the Born charges. A mode's diffusivity sums its couplings to the others by the heat flux, and we gave that sum's delta function a Gaussian's standard deviation of 0.48 meV, which is four spacings of the lower half of the modes. The modes have Bose–Einstein statistics, and the structure is frozen at every temperature. Anharmonicity, the long free paths of sound waves, any electrons' heat and a film's interfaces are left out.", "known_error": "It usually reads low, and it failed its check on changes. For about 35 chalcogenide glasses and films at room temperature, it gave a median of about 0.75 of the measured value, and 0.6 to 1.15 for eight in ten. Most bulk selenides read about 0.7, as did Ge₂Sb₂Te₅, the best-measured film, while one laboratory's films and two Te-rich glasses mostly read high. It followed the changes among bulk Ge–Ga–Se glasses, but among like tellurides it did worse than assuming none. Other temperatures are unchecked, and many such glasses soften or crystallise below 600 K.", "at_300_k_w_per_m_k": 0.149, "along_x_y_and_z_at_300_k_w_per_m_k": [0.178, 0.107, 0.162], "by_temperature_w_per_m_k": {"100 K": 0.131, "150 K": 0.14, "200 K": 0.145, "250 K": 0.147, "300 K": 0.149, "400 K": 0.15, "500 K": 0.151, "600 K": 0.151}}, "dielectric_response": {"method": "Perturbation theory in r²SCAN+rVV10 by our DFT code, on one shifted k-point, with the ions' part from the harmonic modes at Γ. One soft mode can dominate that part in a cell.", "known_error": "These weren't checked against measurements, and defect levels in a quenched cell's gap can inflate them. In 99 chalcogenide cells the electronic constant was a median 6% above that of a method in VASP, and the static one 9%.", "electronic_dielectric_constant": 5.64, "static_dielectric_constant": 7.9, "mean_born_charges_e": {"Ge": 2.43, "S": -1.15, "Se": -0.73}}, "run_times": ["r²SCAN+rVV10 relaxation, perturbation theory with a field and Allen–Feldman sums in our DFT code (100 atoms): 908 s on 16 vCPUs (AMD EPYC)."]}